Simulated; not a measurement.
{"formula": "RaZnS2", "space_group": "Cmcm", "property": "relaxed structure and formation energy", "method": {"name": "r²SCAN+rVV10", "program": "dft", "known_error": "On compounds with a large volume per atom in our tests, it missed measured formation enthalpies by 0.06 eV per atom and volumes by 1.7% on average."}, "notes": ["A learned potential took the relaxation's first steps, and DFT finished it. No distortion of lower symmetry was looked for, except any that an order of spins or orbitals brings, so the crystal may be unstable against one.", "The values with spin–orbit coupling rest on a further run, with no atom moved. All the others leave it out.", "The hull is built from a list of measured and predicted phases of these elements, in the same method. Most of those were relaxed by a learned potential and then loosely by DFT, which in a few left the potential's cell as it was.", "A label such as S1 counts that element's sites, in the structure's order.", "The formation energy is relative to bcc Ra, hcp Zn and orthorhombic S₈.", "Nearly all the compounds of Ra from which the hull is built are copies of like elements' compounds, so a missing competing phase is likelier than usual.", "Radium has no stable isotope, so this crystal is radioactive.", "The gap in r²SCAN+rVV10 is typically 20 to 30% too narrow, by our tests."], "structure": {"cell": {"a": 4.074, "b": 14.231, "c": 7.075}, "sites": [["Ra", "4c", 0, 0.3735, 0.25], ["Zn", "4c", 0, 0.1074, 0.25], ["S", "4a", 0, 0, 0], ["S", "4c", 0, 0.6928, 0.25]], "relaxed_in": "r²SCAN+rVV10", "before_relaxation": {"source": "a guess, made by putting other elements into another crystal's structure, with its cell estimated from like compounds, by learned potentials and a fit to DFT's volumes", "space_group": "Pnma", "cell": {"a": 7.173, "b": 4.125, "c": 14.186}, "sites": [["Ra", "4c", 0.2341, 0.25, 0.1267], ["Zn", "4c", 0.26, 0.25, 0.8581], ["S", "4c", 0.0135, 0.25, 0.7475], ["S", "4c", 0.2465, 0.25, 0.4407]]}}, "values": {"formation_energy_eV_per_atom": -1.636, "energy_above_hull_meV_per_atom": 15, "cohesive_energy_eV_per_atom": 4.01, "band_gap_eV": 2.3, "gap_is_direct": false, "least_direct_gap_eV": 2.41, "density_g_per_cm3": 5.76, "volume_Å3_per_atom": 25.64, "magnetic_order": "none", "formation_energy_with_spin_orbit_eV_per_atom": -1.635, "band_gap_with_spin_orbit_eV": 2.29, "least_direct_gap_with_spin_orbit_eV": 2.4, "dimensions_of_bonding": 3, "is_polar": false, "nearest_neighbours_Å": {"Zn–S": 2.34, "Ra–S": 3.24}, "neighbours": {"Ra": "8 S (4 at 3.24, 2 at 3.28 and 2 at 3.66 Å)", "Zn": "4 S (2 at 2.34 and 2 at 2.37 Å) [ZnS₄ tetrahedron, angles 98 to 118°]", "S1": "2 Zn at 2.34 Å (180° apart) and 4 Ra at 3.24 Å", "S2": "2 Zn at 2.37 Å (118° apart) and 4 Ra (2 at 3.28 and 2 at 3.66 Å)"}, "shortest_distances_of_other_pairs_Å": {"Ra–Zn": 3.79}, "lowest_mixture_of_other_formulas": [{"formula": "Ra2ZnS3", "space_group": "Pnma", "share_of_atoms": 0.75, "formation_energy_eV_per_atom": -1.877, "structure_is_by_analogy": true}, {"formula": "ZnS", "space_group": "F-43m", "share_of_atoms": 0.25, "formation_energy_eV_per_atom": -0.973, "structure_is_from": "the Materials Project"}], "energy_above_that_mixture_meV_per_atom": 15}, "notes_on_the_results": {"notes": ["The crystal's relaxation began in space group Pnma with 16 atoms in the primitive cell, and ended within 0.03 Å of the higher symmetry of space group Cmcm.", "Through its 8 S, Ra shares faces with 2 Ra, edges with 6 Ra and 7 Zn, and corners with 6 Ra and 2 Zn. Through its 4 S, Zn shares edges with 7 Ra, and corners with 2 Ra and 4 Zn (Zn–S–Zn 118 to 180°).", "Another structure of this formula, one built by analogy with a form of BaZnS₂, in space group Pnma, is level with the crystal, and has nearly the same volume.", "No moments survive from a start with parallel spins.", "The band gap is indirect, from Γ to the zone-boundary point k = (0, 1, 0). The least direct gap lies at the zone-boundary point k = (0, 1, 0). Here k is in the reciprocal axes of the conventional cell."]}, "run_times": {"relaxation_and_ground_state": ["The learned potential PET-MAD, first guess at the structure, which DFT may not use (16 atoms): 12 s on 4 vCPUs (Intel Xeon).", "r²SCAN+rVV10 single point, 4 runs: from 28 s (8 atoms, 45 k-points) to 2.9 min (16 atoms, 24 k-points, spin-polarised) on 4 vCPUs (Intel Xeon), summing to 5.3 min.", "r²SCAN+rVV10 single point (16 atoms, 96 k-points): 23 s on 16 vCPUs (Intel Xeon).", "r²SCAN+rVV10 relaxation, 2 runs (16 atoms, 24 k-points): 46 s (4 steps) and 98 s (8 steps) on 16 vCPUs (Intel Xeon).", "r²SCAN+rVV10 relaxation (8 atoms, 48 k-points, 2 steps): 33 s on 4 vCPUs (Intel Xeon).", "r²SCAN+rVV10 single point with band energies, 2 runs (8 atoms, 48 k-points): 29 s (bands at 8 k-points) and 45 s (bands at 71 k-points) on 4 vCPUs (Intel Xeon).", "r²SCAN+rVV10+SOC single point with band energies (8 atoms, 45 k-points, bands at 9 k-points): 12 s on 16 vCPUs (AMD EPYC).", "Together these used 77 vCPU-minutes."]}}